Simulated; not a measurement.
{"formula": "Ta4AlC3", "space_group": "P6_3/mmc", "property": "relaxed structure and ground state", "method": {"name": "rev-vdW-DF2", "program": "VASP 6.6.1", "in_general": "The crystal is relaxed with density functional theory in VASP, a plane-wave PAW code, using rev-vdW-DF2, a nonlocal van der Waals functional, with spin. DFT starts from a learned potential's guess (PET-MAD or PET-OMat) where that lies near the starting structure, and from the starting structure too where the guess goes far. A few collinear magnetic orders are tried wherever a moment survives, and the relaxation keeps the starting symmetry unless such an order lowers it. All this is at 0 K, for perfectly ordered crystals, without zero-point energy, spin–orbit coupling or a Hubbard U. VASP gives the energies, forces and stresses, and our own optimiser moves the atoms and the cell, with the stress corrected for the finite cutoff.", "caveats": ["Two forms have this group. This is α, of the Ti₄AlN₃ type, and β is calculated apart."]}, "values": {"volume_Å3_per_atom": 12.78, "density_g_per_cm3": 12.77, "formation_energy_eV_per_atom": -0.637, "band_gap_eV": 0.0, "magnetic_order": "none"}, "structure": {"cell": {"a": 3.126, "c": 24.17}, "sites": [["Ta", "4e", 0, 0, 0.1576], ["Ta", "4f", "1/3", "2/3", 0.0551], ["Al", "2c", "1/3", "2/3", 0.25], ["C", "2a", 0, 0, 0], ["C", "4f", "1/3", "2/3", 0.6081]], "relaxed_in": "rev-vdW-DF2", "starting_structure": "a measured one from the Crystallography Open Database", "before_relaxation": {"space_group": "P6_3/mmc", "cell": {"a": 3.112, "c": 24.111}, "sites": [["Ta", "4e", 0, 0, 0.158], ["Ta", "4f", "1/3", "2/3", 0.0548], ["Al", "2c", "1/3", "2/3", 0.25], ["C", "2a", 0, 0, 0], ["C", "4f", "1/3", "2/3", 0.6079]]}}, "measured": ["Measured at an unlisted temperature: a = 3.112 Å and c = 24.111 Å (Etzkorn et al., Inorganic Chemistry, 2007; COD 4307746). The relaxed volume is 1.1% larger. In the measured cell, the relaxed fractional coordinates put every atom within 0.01 Å of its measured place."], "notes_on_the_results": {"notes": ["Relaxed Ta₄AlC₃: space group P6_3/mmc, 16 atoms in the primitive cell, 12.78 Å³ per atom, 12.77 g/cm³", "Neighbours: Ta1 has 3 C at 2.17 Å, 3 Al at 2.87 Å and 9 Ta (3 at 3.06 and 6 at 3.13 Å). Ta2 has 6 C (3 at 2.21 and 3 at 2.24 Å) and 12 Ta (3 at 3.06, 6 at 3.13 and 3 at 3.22 Å) [TaC₆ octahedron]. Al has 6 Ta at 2.87 Å and 6 Al at 3.13 Å [anticuboctahedron]. C1 has 6 Ta at 2.24 Å. C2 has 6 Ta (3 at 2.17 and 3 at 2.21 Å).", "Formation energy: −0.637 eV per atom, from bcc Ta (space group Im-3m), fcc Al (space group Fm-3m) and graphite (space group P6_3/mmc).", "Magnetism: no moments. No lower state came from starting with parallel spins.", "Band gap (rev-vdW-DF2): none, so it is a metal. The density of states at the Fermi level, averaged over about 0.1 eV, is 0.35 per eV per atom."]}, "run_times": {"this_calculation": ["VASP, rev-vdW-DF2 single point, 4 runs (16 atoms): from 43 s (36 k-points, spin-polarised, light settings) to 4.5 min (200 k-points, light settings) on 32 vCPUs, summing to 8.4 min.", "The learned potential PET-OMat, finite-difference Hessian to precondition DFT's relaxation (16 atoms): 10 s on 4 vCPUs (Intel Xeon).", "VASP, rev-vdW-DF2 relaxation (16 atoms, 200 k-points, 4 steps): 2.3 min on 32 vCPUs (AMD EPYC).", "VASP, rev-vdW-DF2 single point with band energies (16 atoms, 338 k-points, bands at 90 k-points): 4.8 min on 32 vCPUs (Intel Xeon).", "Together these used 8.3 vCPU-hours."]}}